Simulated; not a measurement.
{"formula": "KPdPuS3", "space_group": "Cmcm", "property": "effective masses", "method": {"name": "r²SCAN without spin–orbit coupling or phonons, as the bare bands' conductivity masses, averaged over each edge's carriers at 300 K", "program": "The DFT code and BoltzTraP2 26.3.1", "known_error": "We have no test on magnets or on bands as narrow as its electrons', whose masses depend strongly on the functional, and whose real carriers often hop as small polarons."}, "notes": ["A carrier's mass is the harmonic mean over directions.", "The distance to the next band is the least at one k-point, among the states within 0.1 eV of the edge.", "The moments are held in their order, which a real crystal may have lost at 300 K. Another order, even of nearly the same energy, can halve or double a heavy mass.", "Values are capped at 50 mₑ. A heavier mass is only rough, and the interpolation's noise can make it far too light.", "In reality an actinide's 5f bands are much changed by spin–orbit coupling and by correlation, which are left out, so the figures for any edge that is made of them are only a rough guide.", "The remaining notes are on the crystal's structure and ground state.", "A partly filled 5f shell has several states in r²SCAN, and a calculation can end in one that is up to 0.1 eV per atom above the lowest, with another gap and another ranking of the magnetic orders.", "r²SCAN puts the filled 5f levels of plutonium too high and the empty ones too low, so the real gap may be much wider than r²SCAN's.", "r²SCAN can choose the wrong magnetic order, or give one to a crystal that really has none."], "caution": "Some of these results are doubtful; see the notes after them.", "values": {"electron_mass_mₑ": 6.8, "electron_masses_by_direction_mₑ": {"along a": 3.2, "along c": 8.0, "along b": "over 50"}, "electron_density_of_states_mass_mₑ": 8.7, "effective_density_of_conduction_states_at_300_K_per_cm3": 6.5e+20, "distance_to_the_next_conduction_band_of_its_spin_eV": 0.0, "hole_mass_mₑ": 1.6, "hole_masses_by_direction_mₑ": {"along a": 0.72, "along c": 2.2, "along b": "over 50"}, "hole_density_of_states_mass_mₑ": 2.5, "effective_density_of_valence_states_at_300_K_per_cm3": 9.7e+19, "distance_to_the_next_valence_band_of_its_spin_eV": 0.01}, "structure": {"cell": {"a": 4.095, "b": 13.646, "c": 10.371}, "sites": [["K", "4c", 0, 0.2623, 0.25], ["Pd", "4c", 0, 0.5476, 0.25], ["Pu", "4a", 0, 0, 0], ["S", "4c", 0, 0.9484, 0.25], ["S", "8f", 0, 0.3746, 0.5435]], "relaxed_in": "r²SCAN", "starting_structure": "a calculated one from the Alexandria database"}, "ground_state": {"method": "r²SCAN", "program": "dft", "energy_above_hull_meV_per_atom": 80, "magnetic_order": "antiferromagnetic"}, "notes_on_the_results": {"notes": ["Electrons: 3.19 mₑ along a, 8.01 along c and 400 along b, with a harmonic mean of 6.80. Their density-of-states mass, with all bands and valleys, is 8.73 mₑ. At the edge's own wavevector, the next band of its spin lies 0.01 eV higher. Among the states within 0.1 eV of the edge, that vertical distance falls to zero.", "Holes: 0.72 mₑ along a, 2.16 along c and 970 along b, with a harmonic mean of 1.62. Their density-of-states mass, with all bands and valleys, is 2.47 mₑ. At the edge's own wavevector, the next band of its spin lies 0.05 eV lower. Among the states within 0.1 eV of the edge, that vertical distance falls to about 0.01 eV.", "The gap of these bands, 0.13 eV, is well under HSE06's, 0.67, but HSE06 can overstate the gaps of such compounds, so either may be the nearer.", "The real crystal may be a metal, without these band edges.", "The magnetic cell is twice as large as the crystal's primitive cell. That folds the bands, so the next band can be the same one, brought from another wavevector.", "The remaining notes are on the crystal's structure and ground state.", "The ground state's moments on plutonium are the spins alone, without the orbital moments that spin–orbit coupling brings. The real moments on plutonium, and their order, may be quite different, or they may vanish."]}, "run_times": {"this_property": ["r²SCAN single point with band energies, 8 runs (24 atoms, 144 k-points, spin-polarised): from 72 s (bands at 1 k-point) to 5.5 min (bands at 242 k-points) on 16 vCPUs, summing to 25 min.", "BoltzTraP2, band interpolation and Boltzmann transport (24 atoms, 26 bands, 397 irreducible k-points): 4 s on 4 vCPUs (AMD EPYC).", "Together these used 6.6 vCPU-hours."]}}